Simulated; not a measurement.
{"formula": "SrMn2P4", "space_group": "I4/mmm", "property": "plasma frequency and Fermi velocity", "method": {"name": "r²SCAN", "program": "The DFT code and BoltzTraP2 26.3.1", "known_error": "In our tests on 28 metals, its plasma frequencies missed the measured ones by 13% in the median and were mostly too high, most of all in the magnets Fe and FeSn, at 1.7 and 2.6 times the measured."}, "notes": ["BoltzTraP2 interpolated the bands from 292 irreducible k-points. The sums over the Fermi surface are at 300 K, without spin–orbit coupling. The plasma frequency is Drude's, unscreened. All electrons are taken to have one mean free path λ, which isn't calculated. Correlations that make electrons heavier are left out.", "These are the figures of the magnetic order that is given, and can change much with that order.", "The remaining notes are on the crystal's structure and ground state.", "r²SCAN can give a metal moments that are too large, or that the real one lacks, and can choose the wrong order."], "caution": "The crystal's structure or ground state is in some doubt; see the notes after the results.", "values": {"plasma_frequency_eV": 1.33, "rms_fermi_velocity_1e5_m_per_s": 1.86, "resistivity_times_mean_free_path_1e-16_ohm_m2": 57.5, "lowest_plasma_frequency_eV": 0.97, "highest_plasma_frequency_eV": 1.47, "resistivity_times_mean_free_path_along_best_axis_1e-16_ohm_m2": 48.8, "resistivity_times_mean_free_path_along_worst_axis_1e-16_ohm_m2": 88.9}, "structure": {"cell": {"a": 6.795, "c": 5.455}, "sites": [["Sr", "2a", 0, 0, 0], ["Mn", "4d", 0, 0.5, 0.25], ["P", "8j", 0.2614, 0.5, 0]], "relaxed_in": "r²SCAN", "starting_structure": "a calculated one from the Alexandria database"}, "ground_state": {"method": "r²SCAN", "program": "dft", "energy_above_hull_meV_per_atom": 154, "magnetic_order": "antiferromagnetic"}, "notes_on_the_results": {"notes": ["The plasma frequency is 1.47 eV in the ab plane and 0.97 along c, with a root mean square of 1.33. On their own k-mesh, these sums have 0.35 states per eV and atom at the Fermi level.", "The resistivity times λ is 48.8 × 10⁻¹⁶ Ω m² in the ab plane and 88.9 along c, with a harmonic mean of 57.5.", "The remaining notes are on the crystal's structure and ground state.", "In its magnetic order, a distortion shifts atoms by up to 0.01 Å, which is averaged out in the structure that is given."]}, "run_times": {"this_property": ["r²SCAN single point with band energies, 7 runs (28 atoms, 192 k-points, spin-polarised): from 29 s (bands at 50 k-points) to 5.0 min (bands at 320 k-points) on 16 vCPUs, summing to 13 min.", "BoltzTraP2, band interpolation and Boltzmann transport, 4 runs (28 atoms, 16 bands): from 2 s (50 irreducible k-points) to 4 s (292 irreducible k-points) on 4 vCPUs (AMD EPYC), summing to 12 s.", "Together these used 3.4 vCPU-hours."]}}